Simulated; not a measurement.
{"formula": "Cs2RbRuCl6", "space_group": "Fm-3m", "property": "Bader charges", "method": {"name": "r²SCAN+rVV10, with Bader's analysis of the density", "program": "our DFT code", "known_error": "In our tests on over 100 crystals, our DFT code's and VASP's mean charges of an element differed by 0.01 e in the median, and by about 0.3 e at most, in perchlorates, where our DFT code's match a calculation with all the electrons."}, "notes": ["A Bader charge is not an oxidation state: in a salt it's usually smaller, and in an alloy it also counts how the atoms share the space.", "Our own script averages the atoms' charges, and gives any maximum of the density on a bond between two like atoms of a non-metal or metalloid to those atoms.", "The remaining notes are on the crystal's structure and ground state.", "Without a U, the gap in r²SCAN+rVV10 of a compound with moments on an open d shell can be several times too narrow.", "r²SCAN+rVV10 can choose the wrong magnetic order, or give one to a crystal that really has none."], "caution": "The crystal's structure or ground state is in some doubt; see the notes after the results.", "structure": {"cell": {"a": 10.765}, "sites": [["Cs", "8c", 0.25, 0.25, 0.25], ["Rb", "4a", 0, 0, 0], ["Ru", "4b", 0.5, 0.5, 0.5], ["Cl", "24e", 0.2805, 0, 0]], "relaxed_in": "r²SCAN+rVV10", "starting_structure": "a calculated one from the Alexandria database"}, "values": {"mean_charges_e": {"Cs": 0.89, "Rb": 0.85, "Ru": 1.24, "Cl": -0.64}, "mean_basin_volumes_Å3": {"Cs": 40.6, "Rb": 24.6, "Ru": 13.2, "Cl": 32.1}}, "ground_state": {"method": "r²SCAN+rVV10", "program": "our DFT code", "energy_above_hull_meV_per_atom": 27, "magnetic_order": "ferromagnetic", "kind_of_order_is_decided_in_this_method": false}, "notes_on_the_results": {"notes": ["The remaining notes are on the crystal's structure and ground state.", "The magnetic order is undecided, since the lowest states are too close to rank with confidence.", "The gap depends on the order: in r²SCAN+rVV10 and on the same k-points, another state, with opposed spins and no net moment, has a gap that is 0.09 eV wider.", "A distortion to a lower symmetry strains the crystal by up to 0.2% and shifts atoms by up to 0.01 Å, which is averaged out in the structure that is given.", "The ground state leaves out spin–orbit coupling, which is strong on Ru, and can change or remove the moments, and with them the order and any gap."]}, "run_times": {"this_property": ["Our DFT code, r²SCAN+rVV10 single point with Bader charges (40 atoms, 64 k-points, spin-polarised): 1.7 min on 16 vCPUs (Intel Xeon)."]}}